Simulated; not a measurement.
{"formula": "Sc2MoFe3", "space_group": "P6_3/mmc", "property": "orbital make-up of the electronic states", "method": {"name": "r²SCAN, with Löwdin's projections of the states", "program": "our DFT code", "known_error": "In our tests on 61 crystals, our DFT code and VASP agreed within 0.05 eV on a centre and 1 point on a share nine times in ten, but another choice of orbitals often changes a share by 10 to 60% of itself, and typically moves a centre by 0.1 eV, or by 0.3 for an early metal's d and 0.7 for a metal's p."}, "notes": ["Our DFT code projects the states on free atoms' orbitals, made orthogonal by Löwdin's method, and our own script averages over energy, so counts and shares are approximate.", "A shell's centre is the mean energy of the middle 80% of its filled states, over all its element's atoms, and its marks are the means around their 10% and 90% points. Its count includes its share of the bonds, so a formally empty shell has one too.", "Energies are from the Fermi level, and states are counted down to −12 eV, or −17 for Sc 3d and Mo 4d. A shell may have gaps between its marks, so its centre is a mean and needn't be a level. Weight in a distant band can pull a mark far out, and the centre too.", "Densities of states are of both spins, and are converged to about 5%, except beside narrow peaks and in dips. Those at the Fermi level are averaged over about 0.1 eV, so beside a steep edge they take in its tail.", "The rest of the states lies in shells that aren't named, such as most elements' outer s, or in no orbital, as between the atoms. Most metals' empty p shells aren't projected on, so their neighbours' counts and shares take in part of that weight.", "The d shell of Sc is wide enough to take in part of the neighbours' states, so its weight in the filled states and at the Fermi level can be too high.", "The remaining notes are on the crystal's structure and ground state.", "r²SCAN puts the magnetic metals Cr, Fe and Co too low in energy beside many of their compounds, so one that has been made can seem unstable, most of all where that element is among its competing phases.", "r²SCAN can give a metal moments that are too large, or that the real one lacks, and can choose the wrong order."], "values": {"filled_shells": {"Sc 3d": {"electrons_per_atom": 1.9, "centre_eV": -1.74, "lower_mark_eV": -3.8, "upper_mark_eV": -0.2}, "Mo 4d": {"electrons_per_atom": 5.6, "centre_eV": -2.17, "lower_mark_eV": -4.0, "upper_mark_eV": -0.7}, "Fe 3d": {"electrons_per_atom": 6.8, "centre_eV": -2.39, "lower_mark_eV": -3.9, "upper_mark_eV": -0.8}}, "states_at_the_fermi_level_per_eV_per_atom": 0.84, "mean_states_per_eV_per_atom_in_ranges_from_the_fermi_level": {"−1.5 to 0 eV": 1.17, "−0.3 to 0 eV": 0.85, "0 to 0.3 eV": 0.98, "0 to 1.5 eV": 0.95}, "shares_at_the_fermi_level_percent": {"Fe 3d": 39, "Sc 3d": 31, "Mo 4d": 15, "the rest": 15}, "states_at_the_fermi_level_per_eV_per_atom_of_its_element": {"Sc 3d": 0.77, "Mo 4d": 0.76, "Fe 3d": 0.66}}, "structure": {"cell": {"a": 5.11, "c": 8.162}, "sites": [["Sc", "4f", "1/3", "2/3", 0.0615], ["Mo", "2a", 0, 0, 0], ["Fe", "6h", 0.8279, 0.6558, 0.25]], "relaxed_in": "r²SCAN", "starting_structure": "a calculated one from the Alexandria database"}, "ground_state": {"method": "r²SCAN", "program": "our DFT code", "energy_above_hull_meV_per_atom": 78, "magnetic_order": "antiferromagnetic"}, "notes_on_the_results": {"notes": ["Within 1.5 eV of the Fermi level the density of states, per eV and atom and averaged over about 0.1 eV, is highest (2.02) at −0.90 eV. It stays above half of that from −1.63 to −0.73 eV, which reaches beyond those 1.5 eV. Within 1.5 eV of the Fermi level it is lowest (0.47) at −0.55 eV."]}, "run_times": {"this_property": ["Our DFT code, r²SCAN single point with density of states (12 atoms, 320 k-points, 1,800-point k-mesh for the density of states, spin-polarised): 80 s on 16 vCPUs (AMD EPYC)."]}}